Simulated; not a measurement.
{"formula": "MgAlH5", "space_group": "C222_1", "property": "effective masses", "method": {"name": "r²SCAN without spin–orbit coupling or phonons, as the bare bands' conductivity masses, averaged over each edge's carriers at 300 K", "program": "The DFT code and BoltzTraP2 26.3.1", "known_error": "In our tests against HSE06 with spin–orbit coupling, r²SCAN's mean masses were 8% off for the electrons of 12 semiconductors and 13% off for the holes of nine, which were mostly too light."}, "notes": ["A carrier's mass is the harmonic mean over directions.", "The distance to the next band is the least at one k-point, among the states within 0.1 eV of the edge.", "Coordinates of k are in the reciprocal axes of the conventional cell.", "The remaining notes are on the crystal's structure and ground state.", "The gap in r²SCAN is typically 20 to 30% too narrow, by our tests."], "caution": "The crystal's structure or ground state is in some doubt; see the notes after the results.", "values": {"electron_mass_mₑ": 0.48, "electron_masses_by_direction_mₑ": {"along c": 0.2, "along a": 1.1, "along b": 2.7}, "electron_density_of_states_mass_mₑ": 0.8, "effective_density_of_conduction_states_at_300_K_per_cm3": 1.8e+19, "conduction_bottom_at": "Γ", "distance_to_the_next_conduction_band_eV": 0.86, "hole_mass_mₑ": 1.1, "hole_masses_by_direction_mₑ": {"along c": 0.93, "along a": 0.94, "along b": 1.9}, "hole_density_of_states_mass_mₑ": 1.8, "effective_density_of_valence_states_at_300_K_per_cm3": 6.1e+19, "valence_top_at": "near k = (0.23, 0, 0)", "distance_to_the_next_valence_band_eV": 0.23}, "structure": {"cell": {"a": 4.522, "b": 12.959, "c": 4.247}, "sites": [["Mg", "4b", 0, 0.1797, 0.25], ["Al", "4b", 0, 0.4083, 0.25], ["H", "4a", 0.6573, 0, 0], ["H", "8c", 0.1551, 0.3051, 0.0293], ["H", "8c", 0.1962, 0.094, 0.9734]], "relaxed_in": "r²SCAN", "starting_structure": "a calculated one from the Materials Project"}, "ground_state": {"method": "r²SCAN", "program": "dft", "energy_above_hull_meV_per_atom": 9, "magnetic_order": "none"}, "notes_on_the_results": {"notes": ["The remaining notes are on the crystal's structure and ground state.", "Learned potentials relaxed some other structures of this formula and put them higher, and DFT didn't calculate them, so one may still be lower."]}, "run_times": {"this_property": ["r²SCAN single point with band energies, 2 runs (14 atoms, 80 k-points): 4 s (bands at 1 k-point) and 11 s (bands at 84 k-points) on 4 vCPUs.", "r²SCAN single point with band energies, 5 runs (14 atoms, 80 k-points): from 6 s (bands at 244 k-points) to 13 s (bands at 287 k-points) on 16 vCPUs (Intel Xeon), summing to 41 s.", "BoltzTraP2, band interpolation and Boltzmann transport (14 atoms, 4 bands, 711 irreducible k-points): 36 s on 4 vCPUs (AMD EPYC).", "Together these used 14 vCPU-minutes."]}}